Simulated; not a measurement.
{"formula": "BaMgCrF7", "space_group": "P2_1/c", "property": "relaxed structure and formation energy", "method": {"name": "r²SCAN+U (U = 1 eV on Cr)", "program": "dft", "known_error": "On oxides and halides with a U in our tests, it missed measured formation enthalpies by 0.03 eV per atom and volumes by 1% on average. Its competing phases and elements may have used any of our builds. Put on one zero, their energies agreed within 0.13 meV per atom in nine of ten, but about one magnetic run in fifty ended in another state."}, "notes": ["A learned potential took the relaxation's first steps, and DFT finished it. No distortion of lower symmetry was looked for, except any that an order of spins or orbitals brings, so the crystal may be unstable against one.", "The hull is built from a list of measured and predicted phases of these elements, in the same method. Most of those were relaxed by a learned potential and then loosely by DFT, which in a few left the potential's cell as it was.", "The energies of the metals with a U, and of O₂, F₂ and Cl₂, each have a shift that is fitted to measured formation enthalpies.", "In our tests on fluorides of Cr and Co, the method favoured the metal's higher valence by about 0.2 eV per metal atom, which bears on the energy above the hull.", "A label such as F1 counts that element's sites, in the structure's order.", "The formation energy is relative to bcc Ba, hcp Mg, Cr's fitted energy and F₂'s fitted energy.", "Our list of phases has no other structure of this formula, so none was compared.", "The relaxed crystal is itself among the listed phases, one from the Materials Project.", "In our tests on five chlorides and bromides, the gap in r²SCAN with a U was up to 1.5 eV too narrow. We have tested no fluoride, whose gap may be several eV too narrow.", "r²SCAN+U can choose the wrong magnetic order, or give one to a crystal that really has none."], "caution": "Some of these results are doubtful; see the notes after them.", "structure": {"cell": {"a": 5.516, "b": 9.807, "c": 9.554, "beta": 93.04}, "sites": [["Ba", "4e", 0.2385, 0.1784, 0.0006], ["Mg", "4e", 0.1948, 0.6054, 0.811], ["Cr", "4e", 0.3057, 0.6137, 0.187], ["F", "4e", 0.0267, 0.7123, 0.2495], ["F", "4e", 0.1165, 0.5426, 0.6267], ["F", "4e", 0.1297, 0.047, 0.6312], ["F", "4e", 0.2424, 0.6902, 0.0012], ["F", "4e", 0.3833, 0.5447, 0.3665], ["F", "4e", 0.3906, 0.0503, 0.3736], ["F", "4e", 0.4744, 0.7211, 0.7466]], "relaxed_in": "r²SCAN+U (U = 1 eV on Cr)", "before_relaxation": {"source": "a calculated one from the Materials Project", "space_group": "P2_1/c", "cell": {"a": 5.629, "b": 9.957, "c": 9.72, "beta": 93.13}, "sites": [["Ba", "4e", 0.2371, 0.1775, 0.0009], ["Mg", "4e", 0.1947, 0.6045, 0.8108], ["Cr", "4e", 0.3062, 0.6127, 0.1869], ["F", "4e", 0.0281, 0.7116, 0.2495], ["F", "4e", 0.1137, 0.5425, 0.627], ["F", "4e", 0.1307, 0.0488, 0.6315], ["F", "4e", 0.2405, 0.6896, 0.0011], ["F", "4e", 0.388, 0.543, 0.3665], ["F", "4e", 0.3885, 0.0517, 0.3742], ["F", "4e", 0.4722, 0.7213, 0.7475]]}}, "values": {"formation_energy_eV_per_atom": -3.677, "energy_above_hull_meV_per_atom": 8, "band_gap_eV": 4.11, "gap_is_direct": true, "least_direct_gap_eV": 4.11, "density_g_per_cm3": 4.46, "volume_Å3_per_atom": 12.9, "magnetic_order": "ferromagnetic", "kind_of_order_is_decided_in_this_method": false, "net_moment_μB_per_formula_unit": 3.0, "dimensions_of_bonding": 3, "is_polar": false, "nearest_neighbours_Å": {"Cr–F": 1.87, "Mg–F": 1.89, "Ba–F": 2.59}, "neighbours": {"Ba": "12 F at 2.59 to 3.14 Å [BaF₁₂ anticuboctahedron]", "Mg": "6 F at 1.89 to 2.08 Å [MgF₆ octahedron, uneven bonds, angles 77 to 100°]", "Cr": "6 F (1 at 1.87, 2 at 1.91 and 3 at 1.94 Å) [CrF₆ octahedron, angles 82 to 96°]", "F1, F4 and F7": "1 Cr at 1.94 Å, 1 Mg at 2.00 to 2.08 Å and 2 Ba at 2.88 to 3.14 Å", "F2": "1 Mg at 1.89 Å and 2 Ba at 2.59 and 2.61 Å", "F3 and F6": "1 Cr at 1.91 Å, 1 Mg at 1.95 to 1.99 Å and 1 Ba at 3.04 to 3.06 Å", "F5": "1 Cr at 1.87 Å and 2 Ba at 2.68 and 2.72 Å"}, "shortest_distances_of_other_pairs_Å": {"Mg–Cr": 3.07, "Ba–Mg": 3.73, "Ba–Cr": 3.76}, "lowest_mixture_of_other_formulas": [{"formula": "BaCrF5", "space_group": "P2_12_12_1", "share_of_atoms": 0.7, "formation_energy_eV_per_atom": -3.615, "structure_is_from": "the Materials Project"}, {"formula": "MgF2", "space_group": "P4_2/mnm", "share_of_atoms": 0.3, "formation_energy_eV_per_atom": -3.849, "structure_is_from": "the Materials Project"}], "energy_above_that_mixture_meV_per_atom": 8}, "notes_on_the_results": {"notes": ["The lowest orders that were compared lie within 1 meV per magnetic atom of each other, so in this method the crystal would order only below about 10 K, if at all, unless other pairs of spins couple more strongly.", "Through its 12 F, Ba shares faces with 1 Mg and 1 Cr, edges with 4 Ba, 2 Mg and 2 Cr, and corners with 2 Ba, 3 Mg and 3 Cr. Through its 6 F, Mg shares a face with 1 Ba, edges with 2 Ba and 1 Cr, and corners with 3 Ba and 3 Cr. Through its 6 F, Cr shares a face with 1 Ba, edges with 2 Ba and 1 Mg, and corners with 3 Ba and 3 Mg.", "The magnetic order is undecided, since the lowest states are too close to rank with confidence.", "The gap depends on the order: in r²SCAN+U and on the same k-points, another state, with opposed spins and no net moment, has a gap that is 0.07 eV wider.", "Occupations of the d shells' natural orbitals, out of 1 for each spin, with U = 1 eV on Cr: Cr, majority 0.98 × 2, 0.97, 0.24, 0.23 and minority 0.20, 0.19, 0.09 × 2, 0.08.", "The band gap is direct, at the zone-boundary point k = (0.5, 0, 0). Both edges of the gap belong to the majority spin. The conduction bands are as low at the zone-boundary point k = (0.5, 0, −0.5), to within 0.01 eV. Here k is in the reciprocal axes of the conventional cell."]}, "run_times": {"relaxation_and_ground_state": ["The learned potential PET-OMat, first guess at the structure, which DFT may not use (40 atoms): 9 s on 4 vCPUs (Intel Xeon).", "r²SCAN+U single point (40 atoms, 20 k-points, spin-polarised): 15 s on 16 vCPUs (AMD EPYC).", "r²SCAN+U single point (40 atoms, 84 k-points, spin-polarised): 92 s on 4 vCPUs (Intel Xeon 6975P-C).", "r²SCAN+U single point (40 atoms, 84 k-points, spin-polarised): 6 s on one H100 GPU.", "r²SCAN+U relaxation (40 atoms, 20 k-points, spin-polarised, 6 steps): 37 s on 16 vCPUs (AMD EPYC).", "r²SCAN+U single point (40 atoms, 20 k-points, light settings): 39 s on 4 vCPUs (AMD EPYC).", "r²SCAN+U single point, 17 runs (spin-polarised): from 11 s (40 atoms, 24 k-points, light settings) to 57 s (40 atoms, 84 k-points) on 16 vCPUs (AMD EPYC), summing to 6.2 min.", "r²SCAN+U single point with band energies (40 atoms, 84 k-points, bands at 76 k-points, spin-polarised): 6 s on one H100 GPU.", "r²SCAN+U single point with band energies (40 atoms, 84 k-points, bands at 62 k-points, spin-polarised): 86 s on 16 vCPUs (AMD EPYC).", "Together these used 2.4 vCPU-hours and 12 s of an H100."]}}